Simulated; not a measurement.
{"formula": "K2CuSnCl5", "space_group": "Cmc2_1", "property": "relaxed structure and formation energy", "method": {"name": "r²SCAN+rVV10", "program": "dft"}, "notes": ["A learned potential took the relaxation's first steps, and DFT finished it. No distortion of lower symmetry was looked for, except any that an order of spins or orbitals brings, so the crystal may be unstable against one.", "The values with spin–orbit coupling rest on a further run, with no atom moved. All the others leave it out.", "The hull is built from a list of measured and predicted phases of these elements, in the same method. Most of those were relaxed by a learned potential and then loosely by DFT, which in a few left the potential's cell as it was.", "In our tests the cohesive energies of 22 transition metals missed by 0.4 eV per atom on average, and a compound carries its elements' errors in proportion.", "A label such as K1 counts that element's sites, in the structure's order.", "The formation energy is relative to bcc K, fcc Cu, grey Sn and Cl₂ molecules.", "Our list of phases has no other structure of this formula, so none was compared.", "r²SCAN binds monovalent Cu in halides too weakly against divalent Cu and the metal, by 0.3 to 0.5 eV for each Cu atom in our tests against measurement. So it makes the real CuCl, CuBr and CuI unstable, and halides with less Cu too stable.", "r²SCAN+rVV10 puts Cu's and Ag's filled d levels too high, so such a compound's gap is typically 1 to 2 eV too narrow, and can close.", "With spin–orbit coupling a gap in r²SCAN+rVV10 is usually too narrow, so it needn't be nearer the real one than the gap without."], "caution": "Some of these results are doubtful; see the notes after them.", "structure": {"cell": {"a": 4.046, "b": 17.84, "c": 12.711}, "sites": [["K", "4a", 0, 0.1311, 0], ["K", "4a", 0, 0.1048, 0.3855], ["Cu", "4a", 0, 0.4794, 0.1977], ["Sn", "4a", 0, 0.1938, 0.7083], ["Cl", "4a", 0, 0.0188, 0.6174], ["Cl", "4a", 0, 0.3073, 0.055], ["Cl", "4a", 0, 0.2756, 0.3589], ["Cl", "4a", 0, 0.3392, 0.6896], ["Cl", "4a", 0, 0.5248, 0.8735]], "relaxed_in": "r²SCAN+rVV10", "before_relaxation": {"source": "a calculated one from the Alexandria database", "space_group": "Cmc2_1", "cell": {"a": 4.13, "b": 18.482, "c": 13.339}, "sites": [["K", "4a", 0, 0.1127, 0], ["K", "4a", 0, 0.126, 0.3704], ["Cu", "4a", 0, 0.4815, 0.2401], ["Sn", "4a", 0, 0.1974, 0.6804], ["Cl", "4a", 0, 0.0247, 0.6655], ["Cl", "4a", 0, 0.2938, 0.0314], ["Cl", "4a", 0, 0.3004, 0.3307], ["Cl", "4a", 0, 0.3413, 0.6838], ["Cl", "4a", 0, 0.4992, 0.9077]]}}, "values": {"formation_energy_eV_per_atom": -1.567, "energy_above_hull_meV_per_atom": 48, "cohesive_energy_eV_per_atom": 3.35, "band_gap_eV": 2.07, "gap_is_direct": true, "least_direct_gap_eV": 2.07, "density_g_per_cm3": 3.17, "volume_Å3_per_atom": 25.49, "magnetic_order": "none", "formation_energy_with_spin_orbit_eV_per_atom": -1.564, "band_gap_with_spin_orbit_eV": 1.96, "least_direct_gap_with_spin_orbit_eV": 1.96, "dimensions_of_bonding": 3, "is_polar": true, "nearest_neighbours_Å": {"Cu–Cl": 2.24, "Sn–Cl": 2.6, "K–Cl": 3.06}, "neighbours": {"K1": "8 Cl at 3.06 to 3.22 Å", "K2": "8 Cl at 3.07 to 3.36 Å", "Cu": "4 Cl (1 at 2.24, 2 at 2.27 and 1 at 3.24 Å) [CuCl₃ trigonal plane; 1 more Cl at 3.57 Å]", "Sn": "5 Cl (1 at 2.60, 2 at 2.81 and 2 at 2.84 Å) [1 more Cl at 3.33 Å]", "Cl1": "2 Cu at 2.27 Å (126° apart) and 2 K at 3.06 and 3.32 Å", "Cl2 and Cl3": "2 Sn at 2.81 to 2.84 Å and 3 K at 3.07 to 3.35 Å", "Cl4": "1 Sn at 2.60 Å, 4 K (2 at 3.19 and 2 at 3.36 Å) and 1 Cu at 3.24 Å", "Cl5": "1 Cu at 2.24 Å and 4 K (2 at 3.08 and 2 at 3.21 Å)"}, "shortest_distances_of_other_pairs_Å": {"Cu–Sn": 3.7, "K–Cu": 3.85, "K–Sn": 3.87}, "lowest_mixture_of_other_formulas": [{"formula": "K2SnCl6", "space_group": "P2_1/c", "share_of_atoms": 0.5, "formation_energy_eV_per_atom": -1.794, "structure_is_from": "the Materials Project"}, {"formula": "K2SnCl4", "space_group": "Cc", "share_of_atoms": 0.389, "formation_energy_eV_per_atom": -1.847, "structure_is_by_analogy": true}, {"formula": "Cu", "share_of_atoms": 0.111}], "energy_above_that_mixture_meV_per_atom": 48}, "notes_on_the_results": {"notes": ["The crystal's relaxation moved far from the starting structure.", "Through its 4 Cl, Cu shares corners with 2 Cu (Cu–Cl–Cu 126°) and 1 Sn. Through its 5 Cl, Sn shares edges with 2 Sn, and a corner with 1 Cu. That count leaves out K.", "No moments survive from a start with parallel spins.", "The band gap is direct, at Γ."], "on_the_method": {"known_error": "On compounds with a large volume per atom in our tests, it missed measured formation enthalpies by 0.06 eV per atom and volumes by 1.7% on average. Its competing phases and elements may have used any of our builds. Put on one zero, their energies agreed within 0.13 meV per atom in nine of ten, but about one magnetic run in fifty ended in another state."}}, "run_times": {"relaxation_and_ground_state": ["The learned potential PET-MAD, first guess at the structure, which DFT may not use (18 atoms): 12 s on 4 vCPUs (AMD EPYC).", "r²SCAN+rVV10 single point, 2 runs (18 atoms, 20 k-points): 8 s and 15 s (spin-polarised) on 4 vCPUs (AMD EPYC).", "r²SCAN+rVV10 single point (18 atoms, 120 k-points): 8 s on 16 vCPUs (AMD EPYC).", "r²SCAN+rVV10 relaxation (18 atoms, 20 k-points, 9 steps): 15 s on 16 vCPUs (AMD EPYC).", "r²SCAN+rVV10 single point with band energies (18 atoms, 24 k-points, bands at 48 k-points): 8 s on 16 vCPUs (AMD EPYC).", "r²SCAN+rVV10 single point with band energies (18 atoms, 24 k-points, bands at 4 k-points): 10 s on 4 vCPUs (AMD EPYC).", "r²SCAN+rVV10+SOC single point with band energies, 2 runs (18 atoms, 20 k-points): 17 s (with a search for the band edges over many further k-points) and 37 s (bands at 9 k-points) on 16 vCPUs.", "Together these used 26 vCPU-minutes."]}}